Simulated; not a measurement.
{"formula": "K3PmDy2S6", "space_group": "C2/m", "property": "effective masses", "method": {"name": "r²SCAN+rVV10 without spin–orbit coupling or phonons, as the bare bands' conductivity masses, averaged over each edge's carriers at 300 K", "program": "Our DFT code and BoltzTraP2 26.3.1", "known_error": "We have no test with 4f electrons in the core, and in our tests against HSE06 with spin–orbit coupling, r²SCAN's mean masses were 8% off for the electrons of 12 semiconductors and 13% off for the holes of nine, which were mostly too light."}, "notes": ["A carrier's mass is the harmonic mean over directions.", "The distance to the next band is the least at one k-point, among the states within 0.1 eV of the edge.", "Real 4f levels, which are left out, can lie within the gap, and then take the place of a band edge.", "Coordinates of k are in the reciprocal axes of the conventional cell.", "The remaining notes are on the crystal's structure and ground state.", "Pm and Dy are calculated as trivalent, with their 4f electrons held in the core, so those moments and levels are left out. Their PAW files are pslibrary's, regenerated with an added f projector that was set by agreement with VASP.", "The gap in r²SCAN+rVV10 is usually too narrow, but the 4f levels that are left out, above all Pr's and Tb's, can really lie inside a wide gap, and make the real one narrower still."], "values": {"electron_mass_mₑ": 0.55, "electron_masses_by_direction_mₑ": {"along b": 0.5, "along a": 0.5, "normal to the ab plane": 0.72}, "electron_density_of_states_mass_mₑ": 1.4, "effective_density_of_conduction_states_at_300_K_per_cm3": 4.1e+19, "conduction_bottom_at": "zone-boundary point k = (0, 1, 0)", "distance_to_the_next_conduction_band_eV": 0.47, "hole_mass_mₑ": 0.9, "hole_masses_by_direction_mₑ": {"along a": 0.65, "along b": 0.65, "normal to the ab plane": 3.6}, "hole_density_of_states_mass_mₑ": 1.7, "effective_density_of_valence_states_at_300_K_per_cm3": 5.3e+19, "valence_top_at": "Γ", "distance_to_the_next_valence_band_eV": 0.0}, "structure": {"cell": {"a": 7.027, "b": 12.173, "c": 7.641, "beta": 107.87}, "sites": [["K", "2a", 0, 0, 0], ["K", "4g", 0, 0.3345, 0], ["Pm", "2d", 0, 0.5, 0.5], ["Dy", "4h", 0, 0.1668, 0.5], ["S", "4i", 0.2281, 0, 0.7057], ["S", "8j", 0.2389, 0.3298, 0.706]], "relaxed_in": "r²SCAN+rVV10", "starting_structure": "a calculated one from the Alexandria database"}, "ground_state": {"method": "r²SCAN+rVV10", "program": "our DFT code", "energy_above_hull_meV_per_atom": 2, "magnetic_order_without_4f_moments": "none"}, "notes_on_the_results": {"notes": ["Two bands meet at the valence top, to within 5 meV."]}, "run_times": {"this_property": ["Our DFT code, r²SCAN+rVV10 single point with band energies, 6 runs (12 atoms, 40 k-points): from 10 s (bands at 55 k-points) to 17 s (bands at 320 k-points) on 16 vCPUs (Intel Xeon), summing to 80 s.", "BoltzTraP2, band interpolation and Boltzmann transport (12 atoms, 6 bands, 731 irreducible k-points): 34 s on 4 vCPUs (AMD EPYC).", "Together these used 24 vCPU-minutes."]}}